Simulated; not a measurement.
{"molecule": "Nb(NtBu)(OH)2", "what": "How (tert-butylimido)dihydroxoniobium ionises, takes up an electron and breaks into ions, in the gas", "formula": "C4H11NNbO2", "ligands": {"NtBu": "tert-butylimido", "OH": "hydroxo"}, "about": "Each species is calculated as one molecule in vacuum, in its lowest form found. Molecules are chosen to fill series, and some have never been made.", "series": ["The ions of M(NtBu)(OH)2, in the gas", "The ions of Nb(NtBu)X2, in the gas", "The ions of Nb(NtBu)(OH)ₙ, in the gas", "Ions by the loss of NtBu from M(NtBu)(OH)2, in the gas", "Ions by the loss of NtBu from Nb(NtBu)X2, in the gas", "Ions by the loss of NtBu from Nb(NtBu)(OH)ₙ, in the gas", "Ions by the loss of OH from M(NtBu)(OH)2, in the gas", "Ions by the loss of X from Nb(NtBu)X2, in the gas", "Ions by the loss of OH from Nb(NtBu)(OH)ₙ, in the gas"], "method": {"program": "PySCF 2.15.1, with density fitting. Our own code converges most of its orbitals, by direct minimisation, moves the atoms, and does some of its sums in a faster order.", "structures": "Relaxed in ωB97X-D3(BJ) and def2-TZVP (def2-SVP on C and H past 12 atoms), with core potentials beyond Kr, and with diffuse s and p functions for an anion. Differences of its forces gave the harmonic vibrations. Hirshfeld's charges and spins rest on spherical, spin-restricted Hartree–Fock atoms in their ground configurations, with fractional fillings.", "search": "A neutral's shapes, conformers and spins were searched with the learned potential OrbMol-v2, and then with DFT. Each ion was relaxed in its likely spins, first in def2-SVP, from the neutral's structure, from forms that the potential proposed and, with up to 8 atoms, from stretched and bent ones. It's the lowest form that any start reached, even if its bonds changed. Other isomers weren't searched for, and may lie lower.", "energies": "Differences of single points on those structures, with all electrons and scalar relativity (X2C), in x2c-TZVPPall with diffuse s, p and d functions (on H, x2c-TZVPall with a diffuse s). Each electronic state is the lowest found in ωB97X-D3(BJ), and the other methods start from it. Open shells are unrestricted, and so is a singlet where that was found to lower it. The main method is ωB97M-V, whose VV10 term is added after convergence, and B2GP-PLYP is a double hybrid. Each species has the spin that is lowest in ωB97M-V, unless all three other functionals put another lower. PBE0, and r²SCAN more so, tend to spread a hole or an extra electron too widely, which makes such ions too stable. An anion counts only if it holds its electron, in ωB97M-V and at its own structure, since the energy of one that doesn't depends on the basis.", "shared_terms": "Every method's value includes the same spin–orbit shift, from two-component X2C with Boettger's screening, in a split-valence basis, with 30% exact and 70% non-collinear Slater exchange, whose spin part is scaled where a transition metal's spin would otherwise change. In tests that scaling itself lowered a state by up to 0.14 eV (2% of an ionisation energy), and which states had it isn't recorded. The shift can also miss much of a degenerate level's lowering, which matters most in small radicals of heavy metals. Adiabatic values and thresholds are for 0 K, with the same unscaled zero-point energies. Vertical ones have none. An affinity is positive where the anion lies below the neutral.", "neutrals_whose_search_was_refined_in_PBE0-D3(BJ)_in_dft": ["Nb(NtBu)(OH)2", "OH"]}, "checks_against_measurements": ["On 24 measured vertical ionisation energies of transition metals' compounds (d⁰ and d¹⁰ halides and oxides, metallocenes and two carbonyls), ωB97M-V is off by a mean of 0.22 eV (2.3%), which passes the limit of 5% that was set beforehand, as do its trends. It had no case like this one, so this counts as unchecked.", "On 23 measured adiabatic ionisation energies of transition metals' compounds (small oxides, carbonyls, Cp compounds and three monofluorides), ωB97M-V is off by a mean of 0.22 eV (2.9%), which passes the limit of 5% that was set beforehand, as do its trends. It had no case like this one, so this counts as unchecked.", "On 36 measured adiabatic electron affinities of transition metals' compounds (mostly oxides and carbonyls, with only two halides), ωB97M-V is off by a mean of 0.20 eV (9.8%), which passes the limit of 12% that was set beforehand, as do its trends. It had no case like this one, so this counts as unchecked.", "On 14 measured vertical detachment energies (two thirds of them of metal halides' closed-shell anions), ωB97M-V is off by a mean of 0.13 eV (2.7%), but that is too few to judge. It gave no value for 1 more. Its mean signed error is -2.0%, and its largest is 0.22 eV. Its differences between related molecules are 17% off, and 5 of the 5 that are clearly not zero have the right sign. The other methods' mean errors are PBE0-D3(BJ) 11.1% on 14, r²SCAN-D4 15.0% on 14, B2GP-PLYP-D3(BJ) 5.4% on 14, CCSD(T) 1.2% on 14.", "On 16 measured thresholds of dissociative ionisation (of halomethanes, three hydrides and three carbonyls), ωB97M-V is off by a mean of 0.25 eV (2.1%), which passes the limit of 3% that was set beforehand, as do its trends. It had no case like this one, so this counts as unchecked.", "Vertical affinities and the other thresholds have no check of their own."], "check_of_the_search": "120 of these molecules, of up to 25 atoms, were drawn at random and calculated again from other starts, with twice the search. Of 63 main-group ones, 59 kept their ionisation energies and adiabatic affinity within 0.05 eV (about 0.5% of an ionisation energy), and in 1 a value changed by over 0.2 eV or only one search found the ion. Of 57 with a transition metal, 54 kept their ionisation energies and adiabatic affinity within 0.05 eV (about 0.5% of an ionisation energy), and in none a value changed by over 0.2 eV or only one search found the ion.", "check_in_a_second_code": "Psi4 1.11 repeated ωB97M-V's single points for 56 small molecules drawn at random, from its own first guess and with no search for the electronic state. Of 99 adiabatic ionisation energies and affinities, 88 agree within 0.02 eV (about 0.2% of an ionisation energy, or 1% of an affinity), and 9 differ by over 0.1 eV. In 8 of those Psi4's total energies are the higher, as they would be if it stopped in a higher state. The median difference is 0.3 meV. ", "doubts": ["Some of these results are doubtful; see the notes after them."], "ionisation": {"vertical_ionisation_energy": {"eV": {"ωB97M-V": 7.15, "PBE0-D3(BJ)": 7.12, "r²SCAN-D4": 7.07, "B2GP-PLYP-D3(BJ)": 7.0}, "agreement": "They agree on its sign, and span 0.15 eV (2% of ωB97M-V's).", "of_which_eV": {"spin–orbit": 0.0}}, "adiabatic_ionisation_energy": {"eV": {"ωB97M-V": 6.79, "PBE0-D3(BJ)": 6.69, "r²SCAN-D4": 6.65, "B2GP-PLYP-D3(BJ)": 6.61}, "agreement": "They agree on its sign, and span 0.18 eV (3% of ωB97M-V's).", "of_which_eV": {"zero-point": 0.06, "spin–orbit": 0.0}}, "the_ion's_relaxation_from_the_neutral's_structure_in_ωB97M-V_eV": -0.42, "the_orbital_that_is_emptied_in_ωB97M-V": {"percent_on": {"Nb 4d": 66, "Nb 5s": 25, "beyond the free atoms' filled and partly filled shells": 4}, "rms_radius_Å": 1.5, "without_that_electron_it_is_a": "singlet"}}, "attachment": {"vertical_electron_affinity": {"eV": {"ωB97M-V": 0.61, "PBE0-D3(BJ)": 0.47, "r²SCAN-D4": 0.43, "B2GP-PLYP-D3(BJ)": 0.59}, "agreement": "They agree on its sign, and span 0.18 eV (30% of ωB97M-V's).", "of_which_eV": {"spin–orbit": 0.0}}, "adiabatic_electron_affinity": {"eV": {"ωB97M-V": 0.77, "PBE0-D3(BJ)": 0.62, "r²SCAN-D4": 0.6, "B2GP-PLYP-D3(BJ)": 0.73}, "agreement": "They agree on its sign, and span 0.17 eV (22% of ωB97M-V's).", "of_which_eV": {"zero-point": 0.05, "spin–orbit": 0.0}}, "anion's_vertical_detachment_energy": {"eV": {"ωB97M-V": 0.82, "PBE0-D3(BJ)": 0.66, "r²SCAN-D4": 0.6, "B2GP-PLYP-D3(BJ)": 0.76}, "agreement": "They agree on its sign, and span 0.22 eV (27% of ωB97M-V's).", "of_which_eV": {"spin–orbit": 0.0}}, "the_ion's_relaxation_from_the_neutral's_structure_in_ωB97M-V_eV": -0.11, "the_extra_electron's_orbital_in_the_relaxed_anion_in_ωB97M-V": {"percent_on": {"Nb 4d": 57, "Nb 5s": 39}, "rms_radius_Å": 1.9, "without_that_electron_it_is_a": "doublet"}}, "breaking": {"a_threshold_is": "The least energy that an electron has to bring, for two parts at rest in their lowest forms. An ion can appear later than that, since no barrier or rate of breaking is calculated, and attachment happens only at the molecule's resonances, which aren't calculated either. A negative threshold means that the step gives out energy. To break a bond into neutrals or an ion pair, an electron usually has to excite the molecule first, which can take several eV more than the energy given. Only the breaks that are listed were calculated, and another, such as one within a ligand or the loss of H2 or HX, may need less.", "breaks": [{"parts": [{"species": "Nb(OH)2", "name": "dihydroxoniobium", "spins": {"Nb(OH)2": "quartet", "Nb(OH)2⁺": "triplet", "Nb(OH)2⁻": "triplet"}, "in_ωB97M-V_eV": {"adiabatic ionisation energy": 6.91, "adiabatic electron affinity": 0.51}}, {"species": "NtBu", "name": "tert-butylnitrene", "spins": {"NtBu": "triplet", "NtBu⁺": "doublet", "NtBu⁻": "doublet"}, "in_ωB97M-V_eV": {"adiabatic ionisation energy, to NtBu⁺ (rearranged)": 6.0, "adiabatic electron affinity": 0.28}, "notes": ["NtBu⁺ has 1 stretched or broken C–C bond (2.60 Å) and 1 new C–N contact at a bonding distance (1.42 Å)."]}], "thresholds": [{"bond dissociation energy at 0 K": "Nb(NtBu)(OH)2 → Nb(OH)2 + NtBu", "eV": {"ωB97M-V": 5.09, "PBE0-D3(BJ)": 4.99, "r²SCAN-D4": 5.07, "B2GP-PLYP-D3(BJ)": 5.44}, "agreement": "They agree on its sign, and span 0.45 eV (9% of ωB97M-V's).", "of_which_eV": {"zero-point": -0.1, "spin–orbit": 0.0}}, {"dissociative ionisation": "e⁻ + Nb(NtBu)(OH)2 → Nb(OH)2⁺ + NtBu + 2 e⁻", "eV": {"ωB97M-V": 11.99, "PBE0-D3(BJ)": 12.09, "r²SCAN-D4": 12.41, "B2GP-PLYP-D3(BJ)": 12.49}, "agreement": "They agree on its sign, and span 0.50 eV (4% of ωB97M-V's).", "of_which_eV": {"zero-point": -0.08, "spin–orbit": 0.0}, "dissociation_energy_of_Nb(NtBu)(OH)2⁺_into_these_in_ωB97M-V_eV": 5.2}, {"dissociative ionisation": "e⁻ + Nb(NtBu)(OH)2 → Nb(OH)2 + NtBu⁺ (rearranged) + 2 e⁻", "eV": {"ωB97M-V": 11.09, "PBE0-D3(BJ)": 10.92, "r²SCAN-D4": 10.97, "B2GP-PLYP-D3(BJ)": 11.45}, "agreement": "They agree on its sign, and span 0.53 eV (5% of ωB97M-V's).", "of_which_eV": {"zero-point": -0.1, "spin–orbit": 0.0}, "dissociation_energy_of_Nb(NtBu)(OH)2⁺_into_these_in_ωB97M-V_eV": 4.3}, {"dissociative attachment": "e⁻ + Nb(NtBu)(OH)2 → Nb(OH)2⁻ + NtBu", "eV": {"ωB97M-V": 4.58, "PBE0-D3(BJ)": 4.73, "r²SCAN-D4": 4.87, "B2GP-PLYP-D3(BJ)": 5.1}, "agreement": "They agree on its sign, and span 0.52 eV (11% of ωB97M-V's).", "of_which_eV": {"zero-point": -0.14, "spin–orbit": 0.0}, "dissociation_energy_of_Nb(NtBu)(OH)2⁻_into_these_in_ωB97M-V_eV": 5.35}, {"dissociative attachment": "e⁻ + Nb(NtBu)(OH)2 → Nb(OH)2 + NtBu⁻", "eV": {"ωB97M-V": 4.81, "PBE0-D3(BJ)": 4.79, "r²SCAN-D4": 4.79, "B2GP-PLYP-D3(BJ)": 5.2}, "agreement": "They agree on its sign, and span 0.41 eV (9% of ωB97M-V's).", "of_which_eV": {"zero-point": -0.18, "spin–orbit": 0.0}, "dissociation_energy_of_Nb(NtBu)(OH)2⁻_into_these_in_ωB97M-V_eV": 5.58}, {"ion pair": "e⁻ + Nb(NtBu)(OH)2 → Nb(OH)2⁻ + NtBu⁺ (rearranged) + e⁻", "eV": {"ωB97M-V": 10.58, "PBE0-D3(BJ)": 10.66, "r²SCAN-D4": 10.77, "B2GP-PLYP-D3(BJ)": 11.11}, "agreement": "They agree on its sign, and span 0.53 eV (5% of ωB97M-V's).", "of_which_eV": {"zero-point": -0.14, "spin–orbit": 0.0}}]}, {"parts": [{"species": "Nb(NtBu)(OH)", "name": "(tert-butylimido)(hydroxo)niobium", "spins": {"Nb(NtBu)(OH)": "triplet", "Nb(NtBu)(OH)⁺": "doublet", "Nb(NtBu)(OH)⁻": "quartet"}, "in_ωB97M-V_eV": {"adiabatic ionisation energy": 6.27, "adiabatic electron affinity": 0.87}}, {"species": "OH", "name": "hydroxyl radical", "spins": {"OH": "doublet", "OH⁺": "triplet", "OH⁻": "singlet"}, "in_ωB97M-V_eV": {"adiabatic ionisation energy": 12.98, "adiabatic electron affinity": 1.7}}], "thresholds": [{"bond dissociation energy at 0 K": "Nb(NtBu)(OH)2 → Nb(NtBu)(OH) + OH", "eV": {"ωB97M-V": 5.38, "PBE0-D3(BJ)": 5.22, "r²SCAN-D4": 5.28, "B2GP-PLYP-D3(BJ)": 5.41}, "agreement": "They agree on its sign, and span 0.19 eV (4% of ωB97M-V's).", "of_which_eV": {"zero-point": -0.13, "spin–orbit": -0.01}}, {"dissociative ionisation": "e⁻ + Nb(NtBu)(OH)2 → Nb(NtBu)(OH)⁺ + OH + 2 e⁻", "eV": {"ωB97M-V": 11.65, "PBE0-D3(BJ)": 11.46, "r²SCAN-D4": 11.5, "B2GP-PLYP-D3(BJ)": 11.54}, "agreement": "They agree on its sign, and span 0.19 eV (2% of ωB97M-V's).", "of_which_eV": {"zero-point": -0.09, "spin–orbit": 0.0}, "dissociation_energy_of_Nb(NtBu)(OH)2⁺_into_these_in_ωB97M-V_eV": 4.86}, {"dissociative ionisation": "e⁻ + Nb(NtBu)(OH)2 → Nb(NtBu)(OH) + OH⁺ + 2 e⁻", "eV": {"ωB97M-V": 18.36, "PBE0-D3(BJ)": 18.17, "r²SCAN-D4": 18.27, "B2GP-PLYP-D3(BJ)": 18.34}, "agreement": "They agree on its sign, and span 0.19 eV (1% of ωB97M-V's).", "of_which_eV": {"zero-point": -0.17, "spin–orbit": -0.01}, "dissociation_energy_of_Nb(NtBu)(OH)2⁺_into_these_in_ωB97M-V_eV": 11.56}, {"dissociative attachment": "e⁻ + Nb(NtBu)(OH)2 → Nb(NtBu)(OH)⁻ + OH", "eV": {"ωB97M-V": 4.51, "PBE0-D3(BJ)": 4.34, "r²SCAN-D4": 4.42, "B2GP-PLYP-D3(BJ)": 4.66}, "agreement": "They agree on its sign, and span 0.32 eV (7% of ωB97M-V's).", "of_which_eV": {"zero-point": -0.19, "spin–orbit": 0.0}, "dissociation_energy_of_Nb(NtBu)(OH)2⁻_into_these_in_ωB97M-V_eV": 5.28}, {"dissociative attachment": "e⁻ + Nb(NtBu)(OH)2 → Nb(NtBu)(OH) + OH⁻", "eV": {"ωB97M-V": 3.67, "PBE0-D3(BJ)": 3.64, "r²SCAN-D4": 3.66, "B2GP-PLYP-D3(BJ)": 3.67}, "agreement": "They agree on its sign, and span 0.03 eV (1% of ωB97M-V's).", "of_which_eV": {"zero-point": -0.13, "spin–orbit": -0.01}, "dissociation_energy_of_Nb(NtBu)(OH)2⁻_into_these_in_ωB97M-V_eV": 4.45}, {"ion pair": "e⁻ + Nb(NtBu)(OH)2 → Nb(NtBu)(OH)⁺ + OH⁻ + e⁻", "eV": {"ωB97M-V": 9.95, "PBE0-D3(BJ)": 9.88, "r²SCAN-D4": 9.88, "B2GP-PLYP-D3(BJ)": 9.8}, "agreement": "They agree on its sign, and span 0.15 eV (2% of ωB97M-V's).", "of_which_eV": {"zero-point": -0.09, "spin–orbit": 0.0}}]}], "notes": ["In ωB97M-V the lowest dissociative ionisation here is e⁻ + Nb(NtBu)(OH)2 → Nb(OH)2 + NtBu⁺ (rearranged) + 2 e⁻, at 11.09 eV. It's the lowest in the other methods too.", "Of the thresholds given, the lowest whose ion keeps its own bonds is e⁻ + Nb(NtBu)(OH)2 → Nb(NtBu)(OH)⁺ + OH + 2 e⁻, at 11.65 eV.", "In ωB97M-V the lowest dissociative attachment here is e⁻ + Nb(NtBu)(OH)2 → Nb(NtBu)(OH) + OH⁻, at 3.67 eV. It's the lowest in the other methods too."]}, "structures": [{"species": "Nb(NtBu)(OH)2", "spin": "doublet", "⟨S²⟩_in_ωB97M-V": 0.75, "in_ωB97X-D3(BJ)": {"parts": [{"part": "Nb", "count": 1, "Hirshfeld_charge_e": 0.75, "Hirshfeld_spin": 0.98}, {"part": "NtBu", "count": 1, "distances_Å": {"Nb–N": 1.747}, "Hirshfeld_charge_e": -0.3, "Hirshfeld_spin": 0.0}, {"part": "OH", "count": 2, "distances_Å": {"Nb–O": 1.918}, "Hirshfeld_charge_e": -0.23, "Hirshfeld_spin": 0.01}], "angles_degrees": {"N–Nb–O": [116], "O–Nb–O": [125]}, "zero_point_energy_eV": 4.154, "atoms_Å": "Nb 0.000 0.000 0.000; C 0.823 3.899 -0.055; C -0.377 3.112 -0.599; C -1.669 3.563 0.097; C -0.496 3.307 -2.118; N -0.166 1.710 -0.318; H 0.703 4.977 -0.249; H 0.920 3.747 1.031; H 1.753 3.559 -0.535; H -2.526 2.978 -0.270; H -1.867 4.631 -0.095; H -1.589 3.413 1.185; H 0.423 2.965 -2.619; H -1.343 2.722 -2.512; H -0.658 4.368 -2.369; O -0.515 -0.597 1.748; H -0.892 -0.251 2.559; O 0.223 -1.131 -1.532; H 0.248 -1.065 -2.489"}}, {"species": "Nb(NtBu)(OH)2⁺", "spin": "singlet", "spins_relaxed": ["singlet", "triplet"], "starts_relaxed": {"by the learned potential": 38, "by DFT": 4}, "in_ωB97X-D3(BJ)": {"parts": [{"part": "Nb", "count": 1, "Hirshfeld_charge_e": 1.2}, {"part": "NtBu", "count": 1, "distances_Å": {"Nb–N": 1.706}, "Hirshfeld_charge_e": 0.0}, {"part": "OH", "count": 2, "distances_Å": {"Nb–O": 1.855}, "Hirshfeld_charge_e": -0.1}], "angles_degrees": {"N–Nb–O": [107], "O–Nb–O": [111]}, "zero_point_energy_eV": 4.21, "atoms_Å": "Nb 0.000 0.000 0.000; C 0.466 3.934 -0.417; C -0.701 2.993 -0.741; C -1.950 3.350 0.073; C -0.998 2.970 -2.245; N -0.288 1.644 -0.354; H 0.193 4.962 -0.695; H 0.697 3.921 0.660; H 1.368 3.654 -0.981; H -2.772 2.649 -0.142; H -2.288 4.362 -0.193; H -1.735 3.333 1.152; H -0.103 2.684 -2.818; H -1.813 2.266 -2.474; H -1.310 3.971 -2.575; O -1.391 -0.577 1.085; H -2.206 -0.230 1.470; O -0.014 -0.912 -1.616; H -0.154 -0.731 -2.554"}}, {"species": "Nb(NtBu)(OH)2⁻", "spin": "singlet", "spins_relaxed": ["singlet", "triplet"], "starts_relaxed": {"by the learned potential": 68, "by DFT": 5}, "in_ωB97X-D3(BJ)": {"parts": [{"part": "Nb", "count": 1, "Hirshfeld_charge_e": 0.24}, {"part": "NtBu", "count": 1, "distances_Å": {"Nb–N": 1.774}, "Hirshfeld_charge_e": -0.6}, {"part": "OH", "count": 2, "distances_Å": {"Nb–O": 1.962}, "Hirshfeld_charge_e": -0.32}], "angles_degrees": {"N–Nb–O": [118], "O–Nb–O": [124]}, "zero_point_energy_eV": 4.1, "atoms_Å": "Nb 0.000 0.000 0.000; C 0.926 3.891 0.037; C -0.279 3.144 -0.562; C -1.579 3.674 0.071; C -0.321 3.378 -2.084; N -0.153 1.743 -0.293; H 0.872 4.978 -0.157; H 0.965 3.723 1.125; H 1.859 3.493 -0.394; H -2.439 3.117 -0.333; H -1.721 4.753 -0.126; H -1.556 3.511 1.160; H 0.604 2.992 -2.542; H -1.170 2.826 -2.518; H -0.423 4.450 -2.335; O -0.151 -0.637 1.849; H -0.296 -0.075 2.612; O 0.303 -1.176 -1.540; H 0.379 -0.890 -2.452"}}], "notes_on_the_results": {"doubts": ["In the reference determinant of B2GP-PLYP-D3(BJ), Nb(OH)2⁻ is a mixture of spins (⟨S²⟩ is 2.42, against 2.00 for a pure triplet), which makes B2GP-PLYP-D3(BJ) less sure.", "The singlet of Nb(NtBu)(OH) lies too close to its triplet to be sure of its spin.", "The doublet of Nb(NtBu)(OH)⁻ lies too close to its quartet to be sure of its spin."]}, "run_times": ["ωB97X-D3(BJ) relaxations of a neutral species, with its vibrations, and its single points in four functionals and with spin–orbit coupling, and its ions at that structure, its Hartree–Fock orbitals and its dipole in small fields, in PySCF, 2 runs (17 to 19 atoms): 1,521 to 1,649 s each on 8 vCPUs (AMD EPYC).", "search over the ions' shapes, conformers and spins, with the learned potential OrbMol-v2, 4 runs (5 to 19 atoms): 41 to 199 s each on 4 vCPUs (AMD EPYC, Intel Xeon).", "ωB97X-D3(BJ) relaxations of a cation, with its vibrations, and its single points in four functionals and with spin–orbit coupling, in PySCF, 2 runs (17 to 19 atoms): 1,025 to 1,101 s each on 8 vCPUs (AMD EPYC).", "ωB97X-D3(BJ) relaxations of an anion, with its vibrations, and its single points in four functionals and with spin–orbit coupling, in PySCF, 2 runs (17 to 19 atoms): 1,774 to 1,855 s each on 8 vCPUs (AMD EPYC).", "search over shapes, conformers and spins, with the learned potential OrbMol-v2, 3 runs (5 to 17 atoms): 24 to 99 s each on 4 vCPUs (AMD EPYC).", "ωB97X-D3(BJ) relaxations of a neutral species, with its vibrations, and its single points in four functionals and with spin–orbit coupling, and its ions at that structure, its Hartree–Fock orbitals and its dipole in small fields, in PySCF, 3 runs (2 to 14 atoms): 21 to 732 s each on 4 vCPUs (AMD EPYC).", "ωB97X-D3(BJ) relaxations of a cation, with its vibrations, and its single points in four functionals and with spin–orbit coupling, in PySCF, 3 runs (2 to 14 atoms): 16 to 588 s each on 4 vCPUs (AMD EPYC).", "ωB97X-D3(BJ) relaxations of an anion, with its vibrations, and its single points in four functionals and with spin–orbit coupling, in PySCF, 3 runs (2 to 14 atoms): 16 to 1,015 s each on 4 vCPUs (AMD EPYC)."]}